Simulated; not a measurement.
{"formula": "Ba2MgAu7", "space_group": "P-4m2", "property": "Mössbauer parameters", "of": {"nucleus": "197Au"}, "method": {"name": "r²SCAN", "program": "dft", "known_error": "Those of linear gold(I) were 11 to 38% too small, and those of square-planar gold(III) up to 1.9 mm/s off, most of all where the measured one is near zero."}, "notes": ["Spin–orbit coupling is left out, which can move the gradients at and beside Au. In our tests it moved some heavy elements' by next to nothing, and Bi's in Bi₂Se₃ by over half.", "Where the asymmetry is near 1, the signs and Vzz's axis say little.", "The line was fitted to shifts from −1.47 to +2.45 mm/s, so one outside that range may be further off."], "caution": "Some of these results are doubtful; see the notes after them.", "values": {"sites": {"Au1": {"isomer_shift_mm_per_s": null, "quadrupole_splitting_mm_per_s": 0.58, "Vzz_1e21_V_per_m2": 5.45, "asymmetry": 0, "Vzz_axis": "along c"}, "Au2": {"isomer_shift_mm_per_s": null, "quadrupole_splitting_mm_per_s": 1.07, "Vzz_1e21_V_per_m2": 10.0, "asymmetry": 0, "Vzz_axis": "along c"}, "Au3": {"isomer_shift_mm_per_s": null, "quadrupole_splitting_mm_per_s": 1.13, "Vzz_1e21_V_per_m2": 10.6, "asymmetry": 0, "Vzz_axis": "along c"}, "Au4": {"isomer_shift_mm_per_s": null, "quadrupole_splitting_mm_per_s": -2.49, "Vzz_1e21_V_per_m2": -23.5, "asymmetry": 0.04, "Vzz_axis": "along c (towards a neighbouring Au)"}, "Au5": {"isomer_shift_mm_per_s": null, "quadrupole_splitting_mm_per_s": -3.07, "Vzz_1e21_V_per_m2": -26.0, "asymmetry": 0.85, "Vzz_axis": "along c (towards a neighbouring Au)"}}}, "structure": {"cell": {"a": 4.461, "c": 12.217}, "sites": [["Ba", "2g", 0, 0.5, 0.2655], ["Mg", "1a", 0, 0, 0], ["Au", "1b", 0.5, 0.5, 0], ["Au", "1c", 0.5, 0.5, 0.5], ["Au", "1d", 0, 0, 0.5], ["Au", "2g", 0, 0.5, 0.64], ["Au", "2g", 0, 0.5, 0.8623]], "relaxed_in": "r²SCAN", "starting_structure": "a calculated one from the Alexandria database"}, "ground_state": {"method": "r²SCAN", "program": "dft", "energy_above_hull_meV_per_atom": 82, "magnetic_order": "none"}, "notes_on_the_results": {"notes": ["The parameters are for atoms at rest. Velocities are for the γ ray of 77.3 keV. The splitting has the sign of eQVzz, for the ground level's tabulated quadrupole moment Q of +547 mb (Stone, IAEA, INDC(NDS)-0833, 2021). A site's number counts its element's sites in the structure's order.", "At Au1 the isomer shift comes out as +2.84 mm/s.", "At Au1, a coarser mesh of k-points changes the quadrupole splitting by 0.03 mm/s.", "At Au2 the isomer shift comes out as +2.25 mm/s.", "At Au3 the isomer shift comes out as +2.44 mm/s.", "At Au4 the isomer shift comes out as +3.96 mm/s.", "At Au5 the isomer shift comes out as +4.61 mm/s.", "By Löwdin's projections in the DFT code, Au3's d orbitals hold 9.78 electrons, and dxy + dx²−y² − (dxz + dyz)/2 − dz² is +0.02, with z along the axis of Vzz; Au4's d orbitals hold 9.73 electrons, and dxy + dx²−y² − (dxz + dyz)/2 − dz² is 0.00, with z along the axis of Vzz; Au5's d orbitals hold 9.77 electrons, and dxy + dx²−y² − (dxz + dyz)/2 − dz² is +0.01, with z along the axis of Vzz. These counts move charge from anions to cations, so they compare only between sites with like neighbours, and to about 0.03 electron. A positive imbalance makes Vzz more positive, but uneven p orbitals, which aren't counted, often outweigh it.", "The isomer shift is against a source in Pt, from the density at the nucleus by a straight line that is fitted to the measured shifts of 12 sites. It misses those by nearly a fifth of their range, so the shift isn't given as a value."]}, "run_times": {"this_property": ["r²SCAN single point with electric field gradients (10 atoms, 1,620 k-points): 2.4 min on 4 vCPUs (Intel Xeon).", "r²SCAN single point with electric field gradients on a coarser k-mesh as a check (10 atoms, 768 k-points): 2.0 min on 4 vCPUs (Intel Xeon).", "r²SCAN single point (10 atoms, 384 k-points): 88 s on 4 vCPUs (Intel Xeon).", "Together these used 23 vCPU-minutes."]}}